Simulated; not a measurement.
{"formula": "ZnCoF6", "space_group": "P-31c", "property": "magnetic ground state among collinear orders", "method": {"name": "r²SCAN+U (U = 2.3 eV on Co)", "program": "dft", "known_error": "On oxides and halides with a U in our tests, it told rightly whether a magnet has a net moment or is an antiferromagnet in 158 of 184, missed measured ordered moments by 0.3 μB on average, and gave an order to 10 of 11 that really have none."}, "notes": ["The moments are spins alone, and a site's is that within a sphere whose radius is about 0.4 of its atom's shortest bond.", "In our tests on five chlorides and bromides, the gap in r²SCAN with a U was up to 1.5 eV too narrow. We have tested no fluoride, whose gap may be several eV too narrow."], "caution": "Some of these results are doubtful; see the notes after them.", "values": {"magnetic_order": "antiferromagnetic", "kind_of_order_is_decided_in_this_method": true, "net_moment_μB_per_formula_unit": 0.0, "site_moments_μB": {"Co": [0.92, -0.92]}, "list_of_orders": [{"order": "the ground state's order (spins opposed in all of the Co–Co pairs at 4.43 Å and 2/3 at 4.79 Å)", "energy_meV_per_magnetic_atom": -2.2}, {"order": "spins opposed in all of the Co–Co pairs at 4.43 Å and none at 4.79 Å", "energy_meV_per_magnetic_atom": -1.8}, {"order": "spins opposed in half of the Co–Co pairs at 4.43 Å and 2/3 at 4.79 Å", "energy_meV_per_magnetic_atom": -1.4}, {"order": "spins opposed in half of the Co–Co pairs at 4.43 Å and none at 4.79 Å", "energy_meV_per_magnetic_atom": -0.9}, {"order": "parallel spins", "energy_meV_per_magnetic_atom": 0}]}, "structure": {"cell": {"a": 4.791, "c": 8.86}, "sites": [["Zn", "2c", "1/3", "2/3", 0.25], ["Co", "2b", 0, 0, 0], ["F", "12i", 0.0108, 0.3113, 0.1162]], "relaxed_in": "r²SCAN+U (U = 2.3 eV on Co)", "starting_structure": "a calculated one from the Alexandria database"}, "ground_state": {"method": "r²SCAN+U", "program": "dft", "energy_above_hull_meV_per_atom": 9}, "notes_on_the_results": {"notes": ["By their coarse meshes of k-points, the list's energies can be several meV off.", "The crystal lies 9 meV per atom above another structure of this formula, one from the Materials Project in space group R-3.", "Spins are opposed in all of the Co–Co pairs at 4.43 Å and in 2/3 at 4.79 Å. The spins form alternating (102) layers, 3.0 Å apart.", "This is the lowest state found from 13 collinear starts. The list's distances and energies, per Co, are from rougher runs with fewer k-points, on the structure relaxed from parallel spins. With the full k-points, and relaxed only where that promised a gain, this state lies 2.2 meV per Co below parallel spins. The list leaves out further states, from −0.3 up.", "The electrons with a U may settle in several states, and this is the lowest that a search found in this cell. With parallel spins, the high-spin state, with moments of up to 3.4 μB, lies 33 meV per atom higher."]}}